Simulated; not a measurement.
{"formula": "BeCdSn2P4", "space_group": "I-4", "property": "lattice thermal conductivity", "of": {"temperature_K": 600}, "method": {"name": "the phonons' Boltzmann equation with three-phonon, four-phonon and isotope scattering, and wave-like tunnelling between branches, on forces from r²SCAN", "program": "The DFT code, phono3py 4.13 and FourPhonon 1.3, with our own scripts for the force constants", "known_error": "In our test of r²SCAN near 300 K on 44 crystals that are bonded in three dimensions, it lay typically 13% above single crystals' measured values and 50% above polycrystals', and one in ten was off by a factor of 2."}, "notes": ["Be and Cd are ordered here on sites with like surroundings, over which a real sample may mix them at random. The conductivity is the ordered model's. Scattering by disorder is left out, so the disordered alloy's may be several times lower, above all where it mixes unlike masses.", "The conductivity is a mean over directions, for the perfect lattice as it is at 0 K, whether or not that survives to this temperature.", "The force constants were fitted to the forces in 178 randomly displaced supercells, with Born charges found by perturbation theory with r²SCAN.", "The strongest bonds set the cubic forces' share, which says little of a loosely held atom.", "The carriers' medians are weighted by the heat that each mode carries, and that of the free path needn't be the product of the other two. These medians follow whichever modes still carry the heat, so more scattering can raise them.", "Branches are counted from the lowest at each wavevector.", "The phonons' mesh has 1,210 wavevectors, and a listed mode's share of the heat is that of all its equivalent wavevectors together. The modes nearest Γ also stand for the longer waves that the mesh misses, so their shares, and those of the lowest frequencies, depend on the mesh. The four-phonon rates are sampled at random, so the lifetime and share of a mode that is scattered mostly that way can be far off.", "Tunnelling between branches is in the conductivity, and is left out of the shares of the heat and of the medians.", "The grains' walls are taken to scatter every phonon. The values by axis within one grain have the bulk crystal's tunnelling.", "An element's sites are numbered in the order in which the structure lists them.", "Wavevectors q are in the reciprocal axes of the conventional cell.", "The values leave out spin–orbit coupling.", "The remaining notes are on the crystal's structure and ground state.", "The gap in r²SCAN is typically 20 to 30% too narrow, by our tests."], "values": {"conductivity_W_per_m_K": 7.9, "conductivity_by_axis_W_per_m_K": {"a": 8.1, "b": 8.1, "c": 7.5}, "isotopically_pure_conductivity_W_per_m_K": 8.2, "conductivity_in_100_nm_grains_W_per_m_K": 3.5, "conductivity_by_axis_within_one_100_nm_grain_W_per_m_K": {"a": 3.7, "b": 3.7, "c": 3.0}, "frequency_below_which_heat_is_carried_in_100_nm_grains_cm-1": {"50%": 58, "90%": 114}, "percent_of_heat_by_the_lowest_three_branches_in_100_nm_grains": 71, "lattice_thermal_diffusivity_mm2_per_s": 4.5, "isochoric_heat_capacity_MJ_per_m3_K": 1.77, "heat_carriers": {"median_free_path_nm": 160, "median_speed_km_per_s": 2.5, "median_lifetime_ps": 54, "percent_of_heat_capacity_that_carries_half_the_heat": 0.51}, "frequency_below_which_heat_is_carried_cm-1": {"50%": 41, "90%": 89}, "percent_of_heat_by_frequency_cm-1": {"0 to 20": 13, "20 to 40": 36, "40 to 60": 27, "60 to 80": 12, "80 to 100": 5, "100 to 120": 4, "over 120": 3}, "percent_of_heat_by_branch": {"1": 33, "2": 22, "3": 31, "4": 2, "5": 3, "6": 2, "7 to 24": 7}, "modes_that_carry_the_most_heat": [{"branch": 3, "at": "q = (1/11, 0, 0)", "equivalent_wavevectors": 4, "frequency_cm-1": 26, "speed_km_per_s": 4.8, "lifetime_ps": 160, "percent_of_heat": 6.1}, {"branch": 3, "at": "q = (1/11, 0, 1/5)", "equivalent_wavevectors": 8, "frequency_cm-1": 42, "speed_km_per_s": 5.0, "lifetime_ps": 68, "percent_of_heat": 5.3}, {"branch": 3, "at": "q = (0, 0, 1/5)", "equivalent_wavevectors": 2, "frequency_cm-1": 30, "speed_km_per_s": 4.9, "lifetime_ps": 190, "percent_of_heat": 4.5}, {"branch": 1, "at": "q = (1/11, 0, 1/5)", "equivalent_wavevectors": 8, "frequency_cm-1": 20, "speed_km_per_s": 2.4, "lifetime_ps": 240, "percent_of_heat": 4.4}, {"branch": 1, "at": "q = (1/11, 0, 0)", "equivalent_wavevectors": 4, "frequency_cm-1": 17, "speed_km_per_s": 3.2, "lifetime_ps": 200, "percent_of_heat": 3.4}, {"branch": 3, "at": "q = (1/11, 1/11, 0)", "equivalent_wavevectors": 4, "frequency_cm-1": 40, "speed_km_per_s": 4.9, "lifetime_ps": 90, "percent_of_heat": 3.2}, {"branch": 3, "at": "q = (1/11, 1/11, 1/5)", "equivalent_wavevectors": 8, "frequency_cm-1": 53, "speed_km_per_s": 5.0, "lifetime_ps": 40, "percent_of_heat": 2.7}, {"branch": 1, "at": "q = (1/11, 1/11, 0)", "equivalent_wavevectors": 4, "frequency_cm-1": 18, "speed_km_per_s": 2.3, "lifetime_ps": 260, "percent_of_heat": 2.1}], "heat_capacity_weighted_anharmonic_linewidth_percent_of_frequency": 1.6, "cubic_forces_at_classical_thermal_displacements_percent_of_harmonic": 24, "four_phonon_percent_of_heat_carrying_phonons_scattering": 15, "tunnelling_percent_of_conductivity": 1}, "structure": {"cell": {"a": 5.638, "c": 11.347}, "sites": [["Be", "2a", 0, 0, 0], ["Cd", "2c", 0, 0.5, 0.25], ["Sn", "2b", 0, 0, 0.5], ["Sn", "2d", 0, 0.5, 0.75], ["P", "8g", 0.2232, 0.2279, 0.8858]], "relaxed_in": "r²SCAN", "starting_structure": "a calculated one from the Open Quantum Materials Database"}, "ground_state": {"method": "r²SCAN", "program": "dft", "energy_above_hull_meV_per_atom": 28, "magnetic_order": "none"}, "notes_on_the_results": {"notes": ["The conductivity would be 21% higher without four-phonon scattering, and unchanged in the relaxation-time approximation.", "Our own correction for the longest sound waves, which phono3py's mesh samples poorly, gives 15% of the conductivity.", "By the fitted force constants, the lowest optical mode at Γ is 82 cm⁻¹, moving the atoms mostly perpendicular to c, with 43% of its kinetic energy on Sn (40% on Sn1), 39% on Cd and 16% on P; and the lowest mode of the waves that double the cell, at q = (1/2, 1/2, 0), is 56 cm⁻¹, moving the atoms mostly perpendicular to c, with 54% of its kinetic energy on Cd, 30% on Sn (30% on Sn2) and 16% on P.", "A separate calculation of its harmonic spectrum, by frozen waves, found no imaginary mode at its own wavevectors."]}, "run_times": {"this_property": ["Drawing of randomly displaced supercells: 1 s on 4 vCPUs (AMD EPYC).", "r²SCAN single point, 66 runs: from 8 s to 18 s (both of those: 40 atoms, 9 k-points) on 16 vCPUs (AMD EPYC), summing to 12 min.", "r²SCAN single point, 116 runs: from 13 s (24 atoms, 9 k-points) to 35 s (32 atoms, 12 k-points) on 4 vCPUs (AMD EPYC), summing to 41 min.", "r²SCAN DFPT permittivity and Born charges with their ground state (8 atoms, 128 k-points, 432-point k-mesh for the density and further k-points of its own for the field's response): 62 s on 16 vCPUs (AMD EPYC).", "phono3py and FourPhonon, phonon Boltzmann transport with three-phonon scattering and randomly sampled four-phonon processes, after a fit of force constants to given forces (8 atoms, 1,210 three-phonon q-points): 3.2 min on 16 vCPUs (AMD EPYC).", "Together these used 7.0 vCPU-hours."]}}